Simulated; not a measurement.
{"step": "Al(CH3)2Cl* → Al(CH3)2* + Cl*", "covered_by": "CH3*, 8 in the cell, or 7.8 a nm²", "face": "IrAl(110)", "about": "Part of a network of reactions for the thermal atomic layer deposition of IrAl on itself. The slab was cut from the crystal at rev-vdW-DF2's lattice (a = 3.006 Å), and is 6.5 Å thick, with its lowest 50% of atoms held and Al and Ir outermost. In rev-vdW-DF2 it had the lowest surface energy, by only 1 to 3%, of 8 endings of 5 low-index faces that aren't polar, each in its smallest cell, at chemical potentials midway between those of the film's equilibria with its two neighbouring solids. In rev-vdW-DF2's tests of this slab with Cl, CO and an adatom, a finer k-mesh than the energies' moved an energy of adsorption by up to 0.04 eV (2.2%), a wider cell (where the site was the same) by 0.02 eV (1.0%), and more held layers by 0.08 eV (4.1%), where the percentages are of those energies' mean size.", "method": "Plane-wave PAW DFT in our DFT code. rev-vdW-DF2 made the structures and vibrations, from starts that learned potentials proposed, and r²SCAN+rVV10, optB88-vdW and RPBE are single points on those structures. optB88-vdW is close kin to rev-vdW-DF2, so their agreement shows little. RPBE has no dispersion, so it binds large fragments too weakly, to the slab and to each other. A star marks what is adsorbed. Energies are electronic, with no zero-point energy unless they say so. PET-MAD ran with D3 dispersion. The slab is Al32Ir32, with its lowest 32 atoms held, in a cell of 1.02 nm² by 25 Å, with a dipole correction. Its k-mesh is 2×2 shifted for structures and 3×3 for energies, which are extrapolated from a Gaussian smearing of 0.2 eV. Each energy had a search for lower electronic states. rev-vdW-DF2's also tested for a magnet, and the other methods have spin only where it found one. In a bond or a structure the slab's atoms are marked (s) and the layer's (l), and z is from the slab's highest atom under the layer alone. Atoms count as bonded within 1.22 times the sum of their covalent radii plus 0.1 Å, and hollows of different stacking aren't told apart. Wavenumbers are with the slab held still, so by the reduced mass the stretch of a bond to one of its atoms is too low, by up to about half where that atom is much the lighter. The layer is held still too, so the stretch of a heavy atom's bond to one of its light atoms can be several times too low. The layer's copies are spectators, and whatever the equation names is added to them. Every structure has that same count, which stay whole on the slab but are arranged anew, and its energy is taken against the layer alone, as its own search arranged it, which needn't be the lowest way. What is added can squeeze the spectators into the rest of a small cell, which can cost more than on a wide face at this coverage. Only a metal atom that is added, bare or in a complex, may bond to spectators, and not if one of its ligands is their like. Any other bond to one counts as another species, and so as another step. Whether such a layer would form, or last at a process's temperature, isn't tested here. Each reactant and product is at its lowest found, in a cell of its own with the whole layer. But Al(CH3)2Cl* was sought by landing the free molecule, so a lower form may lie behind a barrier. A path may pass through such a form, and the values still count from the given one.", "the_layer_alone_in_rev-vdW-DF2": {"copies_by_their_bonds": {"C to 1 Ir": 8}}, "search": "The learned potential PET-MAD began 18 scans and 40 guesses with the bonds half made, tried tops in 64 further arrangements of the spectators, and refined the lowest. DFT tried 4 of its lowest paths, and a lower one may exist. Moves between sites, of the spectators too, are taken to be faster than the step.", "known_errors": ["Against 15 barriers of small molecules on Ru, Rh, Ir and NiAl, derived from measurements (three are those of functionals that match molecular beams, one of them RPBE), the mean absolute error was 0.41 eV (46% of the mean size) in rev-vdW-DF2, 0.50 (55%) in r²SCAN+rVV10, 0.35 (39%) in optB88-vdW and 0.16 (18%) in RPBE. On average rev-vdW-DF2 put the 7 from the gas 0.56 eV (77%) too low, the 5 splittings on the surface 0.29 eV (31%) too low and the 3 recombinations 0.28 eV (22%) too high. In rev-vdW-DF2, 29 differences between them of over 0.2 eV (0.87 on average) were 58% off, and 86% had the right sign. So rev-vdW-DF2 missed our pass mark (0.2 eV and 25%, with differences under 50% off and 85% right in sign). RPBE met it. Trends between faces are barely tested. No measured case had a halogen, a precursor or a large ligand, or was on Mo or a silicide.", "In all 26 whole reactions that were checked against tabulated enthalpies (of metal halides, carbonyls and RuO₄), all four methods put the way from the gaseous precursor to the film too far uphill, by a mean 1.6 to 1.9 eV a molecule (47% to 57% of the mean size). Their spread doesn't show this error, and how it's shared among the steps is unknown.", "That check is of clean faces. Among spectators only two values were checked, water's binding among O on Ru and CO's barrier to burning among O on Rh (with 0.44 of a layer, against the measured 0.5), and the mean absolute error was 0.18 eV (20% of the mean size) in rev-vdW-DF2, 0.33 (37%) in r²SCAN+rVV10, 0.18 (21%) in optB88-vdW and 0.27 (30%) in RPBE. These are too few for a pass.", "A lower arrangement may exist. A fragment that is no step's reactant has seldom had such a start.", "Of 161 random states and tops on covered faces, a search twice as long from another seed found one lower by over 0.1 eV for 29 (18%), by 1.12 eV at most, and only a higher one for 25. It found one for 1 of the 2 that had none.", "In 14 random cases with no spin in the narrower cells, VASP's r²SCAN+rVV10 gave the saddles' heights over their two ends within 0.008 eV of this program's on average (1.0% of their mean size), and 0.04 eV at worst."], "outcome": "The top is a saddle that was converged on DFT's forces, with a negative curvature along its mode. DFT relaxations from its two sides gave the structures before and after it. Those could stop at 0.05 eV/Å, so either may be a shelf and no true minimum.", "top_above_the_reactants_eV": {"covered": {"rev-vdW-DF2": 2.43, "r²SCAN+rVV10": 2.44, "optB88-vdW": 2.46, "RPBE": 3.48, "range": "1.05 eV, 39% of their mean size (0.03 eV without RPBE)"}, "clean": {"r²SCAN+rVV10": 0.5, "optB88-vdW": 0.56, "RPBE": 0.47}}, "top_above_the_free_molecule_eV": {"covered": {"rev-vdW-DF2": 1.84, "r²SCAN+rVV10": 1.67, "optB88-vdW": 1.77, "RPBE": 3.73, "range": "2.06 eV, 91% of their mean size (0.17 eV without RPBE)", "signs": "agree"}, "clean": {"r²SCAN+rVV10": -1.7, "optB88-vdW": -1.31, "RPBE": -0.4}}, "rise_of_the_top_from_the_clean_face_eV": {"r²SCAN+rVV10": 3.37, "optB88-vdW": 3.08, "RPBE": 4.13, "signs": "agree"}, "entrance": "PET-MAD pressed the molecule through the layer onto the slab and lifted it off in several ways, and DFT relaxed only the highest point of the lowest one or two, with the height of its centre held and springs that keep its bonds from stretching far, which can raise it. A point whose layer then moved by over 0.8 Å is passed over, so the easiest way in may be lower. It lay 4.6 Å from the slab, and at 1.66 eV against the free molecule in rev-vdW-DF2. It was still 1.8 Å above the layer there, so that energy probably comes from bending the molecule or rearranging the layer, which weren't told apart. It may be a real cost of getting ready to bind, or may be the search's. The layer moved by up to 0.7 Å in that relaxation, so a point further in may lie higher.", "rates": {"about": "By transition-state theory, at kT/h over the highest in free energy of the top and the two sides, with no tunnelling, diffusion or count of equivalent paths. Where two fragments meet, a constant is per site, and is to be multiplied by both coverages. The adsorbate's atoms vibrate harmonically on a rigid slab, with imaginary modes and those under 50 cm⁻¹ raised to that, which understates the entropy of what is loosely bound. They leave out the layer's own vibrations and the entropy of its arrangements. The products apart have no energy here, so no rise to them is counted.", "°C": [200, 300, 400], "forward": {"rev-vdW-DF2_zero_point_change_to_the_top_eV": 0.02, "rev-vdW-DF2_prefactor_over_the_top_at_300_°C_per_s": "4.1e+10", "log10_rate_constant_per_s": {"rev-vdW-DF2": [-15.4, -10.9, -7.8], "r²SCAN+rVV10": [-15.5, -11.0, -7.8], "optB88-vdW": [-15.8, -11.2, -8.0], "RPBE": [-26.7, -20.2, -15.7], "range": [11.3, 9.3, 7.9], "range_without_RPBE": [0.4, 0.3, 0.2]}}, "from_the_gas": {"about": "Of an ideal gas that is trapped at every collision, and then either leaves or takes this step, on 15 sites a nm². It assumes a free way to where the path begins, which may be a ready hole in the layer, so the real chance may be orders of magnitude lower.", "collisions_per_site_and_s_at_10_Pa": [8400.0, 7600.0, 7000.0], "log10_chance_per_collision_if_the_way_in_is_free": {"rev-vdW-DF2": [-27.1, -23.5, -20.9], "r²SCAN+rVV10": [-25.4, -22.1, -19.7], "optB88-vdW": [-26.4, -22.9, -20.4], "RPBE": [-47.3, -40.2, -35.1], "range": [21.9, 18.1, 15.4], "range_without_RPBE": [1.7, 1.4, 1.2]}}}, "in_rev-vdW-DF2": {"apart": {"Al(CH3)2Cl*": "it lies clear of the slab", "Al(CH3)2*": "Al to 1 Ir"}, "along_the_path": {"before": {"eV_against_the_top_on_the_structures_mesh": -1.06, "parting_Al1–Cl10_Å": 2.34, "bonded": "Al to 1 Ir; Cl to 1 Al"}, "top": {"eV_against_the_top_on_the_structures_mesh": 0.0, "parting_Al1–Cl10_Å": 2.74, "bonded": "Al to 1 Ir; Cl to 1 Al"}, "after": {"eV_against_the_top_on_the_structures_mesh": -0.27, "parting_Al1–Cl10_Å": 3.46, "bonded": "Al to 1 Ir; Cl to 1 Al and 1 Ir"}}, "at_the_top": {"bonds_to_the_slab_Å": {"Al1–Ir(s)": [2.61], "Cl10–Al(s)": [2.33]}, "own_bonds_Å": {"Al1–C2": 2.01, "Al1–C6": 2.02, "Al1–Cl10": 2.74}, "bader_charge_e": -0.06, "bader_charges_e": {"Al1": 2.09, "C2": -0.65, "C6": -0.67, "Cl10": -0.75}, "work_function_eV": {"the_layer_alone": 4.68, "with_it": 5.01}, "wavenumbers_cm-1": "76i 95 100 131 141 173 183 201 233 241 249 334 527 551 604 647 676 752 1170 1194 1390 1398 1414 1421 2911 2918 2971 2981 3056 3078", "to_the_nearest_spectators_Å": ["H7–H(l) 1.87", "Al1–H(l) 2.38", "Al1–H(l) 2.44"], "structure_Å": "Al1 0.00 0.00 2.59; C2 0.15 -1.38 4.05; H3 0.45 -2.42 3.90; H4 -0.80 -1.38 4.60; H5 0.91 -0.93 4.73; C6 -0.75 1.38 3.86; H7 -0.86 2.45 3.68; H8 -0.10 1.27 4.76; H9 -1.74 0.98 4.16; Cl10 2.66 -0.61 2.33; Ir(s) -0.05 0.30 0.00; Al(s) 2.58 0.36 0.21; H(l) -0.83 2.94 1.87; H(l) -2.16 -0.99 2.47; H(l) 1.07 2.19 2.56"}}, "notes": ["Al(CH3)2Cl* is bound differently on the clean face (Al to 2 Al and 2 Ir; C to 1 Ir; Cl to 1 Al), so the two faces' values are of unlike states.", "On the clean face, the Al–Cl distance is already 3.08 Å in the minimum before the saddle, which is past what counts as a bond.", "In RPBE the reactant lies above the free molecule at this structure, so barriers and rates from that state mean little there."], "notes_on_the_results": {"doubts": ["In rev-vdW-DF2 1 of 5 starts of Al(CH3)2* didn't stay as they were. The lowest of those bonded to a spectator, or changed or pushed off one, 0.19 eV above the given state.", "The top, with the layer, moves an atom of the slab by about 0.82 Å, so it doesn't simply lie on the face as that was cut."]}, "run_times": ["a search for a fragment's layers with the learned potential PET-MAD (120 atoms): 3,620 s on 16 vCPUs (AMD EPYC).", "anneals by molecular dynamics, and relaxations with a learned potential, and not DFT (96 atoms): 105 s on one shared H100.", "relaxations with a learned potential, and not DFT (96 atoms): 1 s on one shared H100.", "rev-vdW-DF2 relaxation of a slab in our DFT code, 5 runs (96 atoms): 58 to 173 s each on 16 vCPUs (AMD EPYC, Intel Xeon).", "rev-vdW-DF2 single point on a slab in our DFT code, with a search for lower electronic states, 4 runs (96 to 106 atoms): 22 to 491 s each on 16 vCPUs (AMD EPYC, Intel Xeon).", "a search for a fragment's poses with the learned potential PET-MAD (74 atoms): 494 s on 16 vCPUs (AMD EPYC).", "a search for a step's saddles with the learned potential PET-MAD, 2 runs (74 to 106 atoms): 593 to 2,455 s each on 16 vCPUs (AMD EPYC, Intel Xeon).", "a search for a fragment's poses among spectators with the learned potential PET-MAD (106 atoms): 725 s on 16 vCPUs (Intel Xeon).", "rev-vdW-DF2 search for a saddle and its ends in our DFT code, with the learned potential PET-MAD choosing the steps (106 atoms): 1,546 s on 16 vCPUs (AMD EPYC).", "r²SCAN+rVV10 single point on a slab in our DFT code, with a search for lower electronic states, 2 runs (96 to 106 atoms): 102 to 116 s each on 16 vCPUs (AMD EPYC).", "optB88-vdW single point on a slab in our DFT code, with a search for lower electronic states, 2 runs (96 to 106 atoms): 34 to 120 s each on 16 vCPUs (AMD EPYC, Intel Xeon).", "RPBE single point on a slab in our DFT code, with a search for lower electronic states, 2 runs (96 to 106 atoms): 39 to 44 s each on 16 vCPUs (Intel Xeon).", "rev-vdW-DF2 force constants of an adsorbate by finite differences in our DFT code, 2 runs (106 atoms): 585 to 712 s each on 16 vCPUs (Intel Xeon)."]}